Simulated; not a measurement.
{"formula": "Li2TlIO6", "space_group": "R3", "property": "electric field gradients and quadrupole couplings", "method": {"name": "r²SCAN", "program": "dft", "known_error": "In our tests on 74 crystals, 83 quadrupole couplings of various elements lay typically 10% from the measured ones, and within 25% four times in five, though small ones can be far off."}, "notes": ["The gradients are for atoms at rest. Vzz is the tensor's principal value of largest size. A coupling is the size of eQVzz/h, for the isotope's tabulated quadrupole moment Q (Stone, IAEA, INDC(NDS)-0833, 2021). A site's number counts its element's sites in the structure's order.", "Spin–orbit coupling is left out, which can move the gradients at and beside Tl and I. In our tests it moved some heavy elements' by next to nothing, and Bi's in Bi₂Se₃ by over half.", "We haven't compared a gradient at Tl with measurement, so the known error doesn't cover it.", "The remaining notes are on the crystal's structure and ground state.", "The gap in r²SCAN is typically 20 to 30% too narrow, by our tests."], "values": {"sites": {"Li1": {"Vzz_1e21_V_per_m2": 0.138, "asymmetry": 0.0, "isotope": "7Li", "quadrupole_coupling_size_MHz": 0.133, "highest_NQR_line_MHz": 0.067}, "Li2": {"Vzz_1e21_V_per_m2": 0.069, "asymmetry": 0.0, "isotope": "7Li", "quadrupole_coupling_size_MHz": 0.066, "highest_NQR_line_MHz": 0.033}, "Tl": {"Vzz_1e21_V_per_m2": 6.03, "asymmetry": 0.0}, "I": {"Vzz_1e21_V_per_m2": -0.091, "asymmetry": 0.0, "Vzz_axis": "along c", "isotope": "127I", "quadrupole_coupling_size_MHz": 1.51, "highest_NQR_line_MHz": 0.454}, "O1": {"Vzz_1e21_V_per_m2": 16.0, "asymmetry": 0.3, "isotope": "17O", "quadrupole_coupling_size_MHz": 9.91, "highest_NQR_line_MHz": 2.92}, "O2": {"Vzz_1e21_V_per_m2": 14.6, "asymmetry": 0.49, "isotope": "17O", "quadrupole_coupling_size_MHz": 9.04, "highest_NQR_line_MHz": 2.6}}}, "structure": {"cell": {"a": 5.224, "c": 14.068}, "sites": [["Li", "3a", 0, 0, 0], ["Li", "3a", 0, 0, 0.4845], ["Tl", "3a", 0, 0, 0.2109], ["I", "3a", 0, 0, 0.6984], ["O", "9b", 0.0134, 0.3125, 0.768], ["O", "9b", 0.0191, 0.7247, 0.6145]], "relaxed_in": "r²SCAN", "starting_structure": "a calculated one from the Alexandria database"}, "ground_state": {"method": "r²SCAN", "program": "dft", "energy_above_hull_meV_per_atom": 19, "magnetic_order": "none"}, "notes_on_the_results": {"notes": ["By Löwdin's projections, I's p orbital along the axis of Vzz holds 0.83 electrons, and the two across it 0.83 each on average. These counts move charge from anions to cations, so they compare only between sites with like neighbours, and to about 0.03 electron. In our tests an imbalance of under 0.2 electron followed the gradient poorly."]}, "run_times": {"this_property": ["r²SCAN single point with electric field gradients (10 atoms, 7×7×7 k-mesh): 26 s on 4 vCPUs (Intel Xeon).", "r²SCAN single point (10 atoms, 7×7×7 k-mesh): 30 s on 4 vCPUs (Intel Xeon).", "Together these used 3.7 vCPU-minutes."]}}